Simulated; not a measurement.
{"formula": "CaBrCl", "space_group": "P2_1/m", "property": "Bader charges", "method": {"name": "r²SCAN+rVV10, with Bader's analysis of the density", "program": "our DFT code", "known_error": "In our tests on over 100 crystals, our DFT code's and VASP's mean charges of an element differed by 0.01 e in the median, and by about 0.3 e at most, in perchlorates, where our DFT code's match a calculation with all the electrons."}, "notes": ["A Bader charge is not an oxidation state: in a salt it's usually smaller, and in an alloy it also counts how the atoms share the space.", "Our own script averages the atoms' charges, and gives any maximum of the density on a bond between two like atoms of a non-metal or metalloid to those atoms.", "The remaining notes are on the crystal's structure and ground state.", "The gap of a halide in r²SCAN+rVV10 is typically 25 to 35% too narrow, by our tests."], "structure": {"cell": {"a": 6.543, "b": 4.161, "c": 7.212, "beta": 112.73}, "sites": [["Ca", "2e", 0.0023, 0.25, 0.2569], ["Br", "2e", 0.258, 0.25, 0.0084], ["Cl", "2e", 0.7708, 0.25, 0.5041]], "relaxed_in": "r²SCAN+rVV10", "starting_structure": "a calculated one from the Alexandria database"}, "values": {"mean_charges_e": {"Ca": 1.58, "Br": -0.78, "Cl": -0.8}, "mean_basin_volumes_Å3": {"Ca": 13.5, "Br": 40.1, "Cl": 35.4}}, "ground_state": {"method": "r²SCAN+rVV10", "program": "our DFT code", "energy_above_hull_meV_per_atom": 18, "magnetic_order": "none"}, "run_times": {"this_property": ["Our DFT code, r²SCAN+rVV10 single point with Bader charges (6 atoms, 200 k-points): 21 s on 4 vCPUs (Intel Xeon)."]}}